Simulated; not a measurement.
{"formula": "Fe3O2(PO4)2", "space_group": "P2_1/c", "property": "relaxed structure and formation energy", "method": {"name": "r²SCAN+U (U = 2.5 eV on Fe)", "program": "dft", "known_error": "On oxides and halides with a U in our tests, it missed measured formation enthalpies by 0.03 eV per atom and volumes by 1% on average. Its competing phases and elements may have used any of our builds. Put on one zero, their energies agreed within 0.13 meV per atom in nine of ten, but about one magnetic run in fifty ended in another state."}, "notes": ["A learned potential took the relaxation's first steps, and DFT finished it. No distortion of lower symmetry was looked for, except any that an order of spins or orbitals brings, so the crystal may be unstable against one.", "The hull is built from a list of measured and predicted phases of these elements, in the same method. Most of those were relaxed by a learned potential and then loosely by DFT, which in a few left the potential's cell as it was.", "The energies of the metals with a U, and of O₂, F₂ and Cl₂, each have a shift that is fitted to measured formation enthalpies.", "A label such as Fe1 counts that element's sites, in the structure's order.", "The formation energy is relative to Fe's fitted energy, black P (measured enthalpies usually start from red P or else from white P, which lies higher) and O₂'s fitted energy.", "In our tests on oxides, the gap in r²SCAN with a U missed measured ones by 0.5 eV on average, and was about as often too wide as too narrow.", "r²SCAN+U can choose the wrong magnetic order, or give one to a crystal that really has none."], "caution": "Some of these results are doubtful; see the notes after them.", "structure": {"cell": {"a": 7.351, "b": 7.249, "c": 7.329, "beta": 118.24}, "sites": [["Fe", "2a", 0, 0, 0], ["Fe", "4e", 0.2583, 0.2226, 0.774], ["P", "4e", 0.2541, 0.633, 0.9935], ["O", "4e", 0.0715, 0.7285, 0.4069], ["O", "4e", 0.2124, 0.5093, 0.8054], ["O", "4e", 0.2004, 0.1468, -0.0044], ["O", "4e", 0.252, 0.5168, 0.1646], ["O", "4e", 0.4527, 0.7406, 0.0668]], "relaxed_in": "r²SCAN+U (U = 2.5 eV on Fe)", "before_relaxation": {"source": "a calculated one from the Materials Project", "space_group": "P2_1/c", "cell": {"a": 7.48, "b": 7.407, "c": 7.389, "beta": 118.96}, "sites": [["Fe", "2a", 0, 0, 0], ["Fe", "4e", 0.264, 0.2252, 0.7778], ["P", "4e", 0.2521, 0.6273, 0.9981], ["O", "4e", 0.0686, 0.739, 0.4179], ["O", "4e", 0.1999, 0.5014, 0.8085], ["O", "4e", 0.2109, 0.1445, 0.0027], ["O", "4e", 0.2669, 0.5131, 0.1765], ["O", "4e", 0.4468, 0.7343, 0.0585]]}}, "values": {"formation_energy_eV_per_atom": -1.982, "energy_above_hull_meV_per_atom": 59, "band_gap_eV": 0.99, "gap_is_direct": false, "least_direct_gap_eV": 1.01, "density_g_per_cm3": 3.76, "volume_Å3_per_atom": 11.47, "magnetic_order": "antiferromagnetic", "kind_of_order_is_decided_in_this_method": true, "net_moment_μB_per_formula_unit": 0.0, "dimensions_of_bonding": 3, "is_polar": false, "nearest_neighbours_Å": {"P–O": 1.51, "Fe–O": 1.83}, "neighbours": {"Fe1": "6 O (2 at 1.83, 2 at 1.96 and 2 at 2.04 Å) [FeO₆ octahedron, uneven bonds, angles 80 to 100°]", "Fe2": "6 O at 1.90 to 2.17 Å [FeO₆ octahedron, uneven bonds, angles 71 to 101°]", "P": "4 O (1 at 1.51, 1 at 1.52 and 2 at 1.55 Å)", "O1 and O2": "1 P at 1.55 Å and 2 Fe at 1.96 to 2.17 Å", "O3": "3 Fe (1 at 1.83, 1 at 1.94 and 1 at 2.10 Å)", "O4 and O5": "1 P at 1.51 to 1.52 Å and 1 Fe at 1.90 Å (P–O–Fe 148 to 155°)"}, "shortest_distances_of_other_pairs_Å": {"Fe–Fe": 2.84}, "lowest_mixture_of_other_formulas": [{"formula": "FePO4", "space_group": "P-1", "share_of_atoms": 0.8, "formation_energy_eV_per_atom": -2.197, "structure_is_from": "the Materials Project"}, {"formula": "Fe2O3", "space_group": "R-3c", "share_of_atoms": 0.167, "formation_energy_eV_per_atom": -1.703, "structure_is_from": "the Materials Project"}, {"formula": "O2", "share_of_atoms": 0.033}], "energy_above_that_mixture_meV_per_atom": 59}, "notes_on_the_results": {"notes": ["Through its 6 O, Fe1 shares faces with 2 Fe, and corners with 2 Fe (Fe–O–Fe 133°) and 4 P. Through its 6 O, Fe2 shares a face with 1 Fe, and corners with 3 Fe (Fe–O–Fe 131 to 133°) and 4 P. Through its 4 O, P shares corners with 6 Fe.", "The FePO₄ in the mixture lies 17 meV per atom below a measured form, which is in space group P3_121 (COD 1518115).", "Learned potentials relaxed some other structures of this formula and put them higher, and DFT didn't calculate them, so one may still be lower.", "In its magnetic order, a distortion shifts atoms by up to 0.02 Å, which is averaged out in the structure that is given.", "Occupations of the d shells' natural orbitals, out of 1 for each spin, with U = 2.5 eV on Fe: Fe1, majority 1.00, 0.99 × 3, 0.74 and minority 0.36, 0.24, 0.22, 0.14, 0.09; Fe2, majority 1.00, 0.99 × 3, 0.98 and minority 0.24, 0.19, 0.13, 0.11, 0.09.", "The electrons with a U may settle in several states, and this is the lowest that a search found in this cell.", "The band gap is indirect, from a point near k = (0.3, 0.18, −0.62) to the zone-boundary point k = (0, 0.5, 0.5). The least direct gap lies at the zone-boundary point k = (0, 0.5, 0.5). Here k is in the reciprocal axes of the conventional cell."]}, "run_times": {"relaxation_and_ground_state": ["The learned potential PET-OMat, first guess at the structure, which DFT may not use (30 atoms): 12 s on 4 vCPUs (AMD EPYC).", "r²SCAN+U single point, 32 runs: from 8 s (30 atoms, 60 k-points, light settings) to 88 s (30 atoms, 5×5×5 k-mesh, spin-polarised) on 16 vCPUs, summing to 14 min.", "r²SCAN+U search for the lowest filling of the orbitals, 2 runs (30 atoms, 8 k-points, spin-polarised, light settings): 28 to 81 s each on 4 vCPUs (AMD EPYC).", "r²SCAN+U relaxation, 3 runs (30 atoms, 60 k-points, spin-polarised): from 36 s (8 steps) to 68 s (6 steps) on 16 vCPUs (AMD EPYC), summing to 2.8 min.", "r²SCAN+U single point with band energies, 3 runs (30 atoms, 5×5×5 k-mesh, spin-polarised): from 90 s (bands at 45 k-points) to 2.3 min (bands at 108 k-points) on 16 vCPUs (AMD EPYC), summing to 5.4 min.", "Together these used 6.1 vCPU-hours."]}}